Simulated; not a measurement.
{"material": "amorphous Si₇₄H₂₆ at 1.986 g/cm³", "family": "covalent amorphous films", "design": {"base": "Si", "second": "H", "second_percent": 26, "third": null, "third_percent": 0, "fourth": null, "fourth_percent": 0, "packing": 90}, "nominal_atomic_percent": {"H": 26.0, "Si": 74.0}, "method": "One cell of this glass, which learned potentials quenched from the melt and DFT then relaxed. One cell's values scatter about the glass's. Springs hindered gas molecules from forming while it was hot, and where there is Si they also hinder any O from bonding to C or H. The density is an input. So fast a quench leaves far more dangling bonds than a real film has, and the composition may really crystallise or unmix. VASP then calculated the cells in r²SCAN+rVV10 at one k-point, without spin. A cell counts as relaxed if no force is over 0.15 eV/Å. A learned potential proposes how the ions follow a strain or a field, and directions in which it slides are pinned. That can leave one cell's modulus a fifth too high. The moduli are Voigt's averages, an upper bound. Neighbours are counted within 0.4 Å of the sum of their covalent radii but not across four-membered rings, and their means are over the atoms other than hydrogen. The mean bond length averages each kind of bond's median, and leaves out bonds to hydrogen. The formation energy is from the elements' crystals and molecules, whose runs had their own cutoff and k-meshes, with no correction. The electrons' responses are plain r²SCAN's. The spectrum is of independent electrons on a finer mesh, with the empty bands raised by HSE06's shift. The index is at 633 nm, from ε∞ in a finite field, with that spectrum's dispersion. A defect's absorption can pull a cell's index below √ε∞.", "check_against_measurements": {"summary": "Against measurements on deposited films, at their measured densities, this method's mean error, and its root-mean-square error in a change, were: Young's modulus 15% high and 31% (9 cases, and 4 with no value); index 31% high and 76% (10 cases, and 7 with no value); dielectric constant κ 4% low and 23% (13 cases, and 1 with no value). Over amorphous materials of all sorts, they were 1% high and 2% for 50 bond lengths, and 1% high and 13% for 53 coordination numbers. The index did no better than predicting no change. No formation energy or thermal conductivity was compared.", "properties": {"Young's modulus": {"bar": "missed, with an error in a change of 31%, against a bar of 22% and 143% for predicting no change", "least_change_taken_as_resolved": "37%"}, "dielectric constant κ": {"bar": "missed, with an error in a change of 23%, against a bar of 15% and 40% for predicting no change", "least_change_taken_as_resolved": "27%"}, "mean bond length": {"bar": "missed, with an error in a change of 2.7% among films, against a bar of 2% and 22% for predicting no change", "least_change_taken_as_resolved": "4%"}, "mean coordination number": {"bar": "missed, with an error in a change of 13% (15% among films), against a bar of 10% and 69% for predicting no change", "least_change_taken_as_resolved": "17%"}}, "failed": {"refractive index": "an error in a change of 76%, against a bar of 3.5% and 18% for predicting no change"}}, "atoms_in_the_cell": {"H": 32, "Si": 91}, "density_g_per_cm3": 1.986, "youngs_modulus_gpa": 72.253, "mean_coordination": 4.044, "mean_bond_length_angstrom": 2.349, "formation_energy_ev_per_atom": 0.199, "pressure_gpa": 0.965, "bulk_modulus_gpa": 47.568, "shear_modulus_gpa": 28.974, "failures": [], "structure_from_the_learned_potential": {"cubic_cell_side_angstrom": 12.934, "positions_angstrom": {"H": [[4.061, 5.84, 0.961], [3.801, 12.189, 5.929], [4.979, 2.724, 0.716], [3.142, 1.815, 4.594], [0.837, 11.857, 6.101], [11.317, 2.197, 12.898], [9.169, 0.863, 12.284], [0.456, 10.468, 4.283], [4.346, 0.155, 9.096], [5.932, 2.928, 4.325], [2.291, 3.951, 3.225], [1.255, 2.258, 9.584], [10.313, 5.439, 2.119], [2.633, 4.379, 12.025], [5.454, 1.993, 8.101], [1.958, 2.228, 7.37], [7.767, 12.092, 9.997], [8.381, 1.115, 9.587], [12.597, 1.728, 11.294], [7.655, 0.198, 7.538], [12.678, 0.6, 6.846], [1.86, 0.523, 6.068], [10.563, 0.464, 9.765], [2.572, 7.542, 0.194], [5.562, 4.647, 10.835], [8.472, 5.42, 0.63], [4.591, 3.033, 6.306], [8.182, 2.797, 1.299], [0.707, 0.566, 8.596], [3.763, 12.712, 3.463], [4.106, 5.16, 9.661], [8.725, 3.571, 11.872]], "Si": [[3.386, 10.919, 5.264], [5.285, 11.198, 11.594], [6.392, 5.12, 7.746], [12.062, 12.912, 2.155], [10.722, 9.814, 4.365], [3.786, 3.917, 3.374], [0.061, 2.941, 4.751], [0.157, 9.286, 1.267], [4.27, 9.869, 8.34], [8.457, 9.337, 4.365], [0.503, 5.551, 2.025], [9.792, 4.179, 5.855], [8.568, 12.276, 6.733], [7.836, 6.761, 0.781], [8.205, 9.139, 10.855], [0.053, 6.066, 12.696], [3.75, 4.104, 5.717], [11.066, 11.999, 9.731], [1.916, 11.577, 10.626], [3.711, 8.381, 10.015], [4.958, 8.831, 11.886], [1.955, 1.614, 1.245], [4.053, 11.796, 0.587], [0.351, 3.18, 2.254], [12.778, 11.47, 0.484], [8.419, 9.055, 8.576], [11.379, 7.078, 11.28], [7.496, 7.186, 4.722], [6.812, 1.998, 5.102], [7.092, 10.891, 5.485], [8.566, 12.506, 2.208], [0.216, 2.833, 10.473], [11.391, 6.092, 2.915], [9.855, 10.85, 8.028], [9.55, 7.03, 8.064], [8.429, 2.411, 8.868], [4.175, 2.176, 1.851], [9.117, 2.047, 2.192], [6.759, 12.791, 3.864], [11.729, 5.068, 4.938], [1.29, 0.086, 2.908], [8.956, 2.492, 4.447], [6.831, 7.409, 11.654], [2.192, 9.08, 2.342], [7.957, 10.103, 2.205], [0.622, 10.803, 7.116], [11.33, 2.102, 1.449], [8.293, 5.83, 6.484], [4.264, 5.965, 2.439], [2.257, 6.942, 3.253], [1.78, 1.255, 4.802], [9.919, 0.491, 5.213], [5.837, 9.193, 2.37], [1.886, 12.53, 12.797], [11.691, 3.985, 9.049], [6.647, 5.451, 10.204], [10.386, 2.781, 7.63], [9.036, 12.388, 12.774], [4.035, 11.754, 9.688], [9.365, 8.547, 1.168], [0.364, 12.127, 9.036], [10.461, 11.98, 3.499], [0.439, 4.864, 7.784], [3.541, 6.331, 8.96], [6.395, 9.476, 7.397], [2.508, 9.415, 6.761], [4.858, 0.052, 2.487], [4.025, 9.513, 0.993], [4.287, 6.151, 6.738], [11.472, 9.931, 6.595], [1.598, 9.201, 10.619], [5.186, 9.734, 4.525], [10.209, 5.611, 9.876], [7.555, 11.365, 11.287], [5.634, 7.893, 5.877], [11.704, 1.497, 6.197], [12.873, 7.853, 9.617], [1.262, 8.01, 12.595], [0.054, 6.5, 6.245], [1.675, 3.427, 6.534], [11.676, 7.867, 7.553], [8.527, 4.14, 10.504], [6.408, 6.926, 2.631], [1.755, 10.896, 3.677], [10.953, 11.214, 11.953], [1.299, 4.646, 11.409], [2.213, 7.252, 5.659], [10.208, 8.983, 11.99], [6.577, 2.735, 7.456], [11.281, 8.413, 2.558], [1.369, 5.989, 9.499]]}}, "structure_relaxed_by_dft": {"cubic_cell_side_angstrom": 12.934, "positions_angstrom": {"H": [[4.055, 5.878, 0.936], [3.802, 12.217, 6.001], [4.963, 2.745, 0.719], [3.232, 1.819, 4.697], [0.836, 11.867, 6.086], [11.269, 2.151, 12.869], [9.275, 0.838, 12.178], [0.468, 10.513, 4.286], [4.324, 0.155, 9.127], [5.927, 2.979, 4.335], [2.249, 3.965, 3.268], [1.289, 2.239, 9.521], [10.312, 5.409, 2.031], [2.677, 4.402, 11.962], [5.404, 2.086, 8.138], [1.973, 2.278, 7.325], [7.806, 12.028, 9.933], [8.393, 1.108, 9.641], [12.643, 1.716, 11.269], [7.665, 0.246, 7.612], [12.673, 0.59, 6.828], [1.835, 0.504, 6.099], [10.593, 0.446, 9.767], [2.56, 7.547, 0.225], [5.583, 4.633, 10.882], [8.493, 5.42, 0.61], [4.548, 3.01, 6.279], [8.091, 2.793, 1.331], [0.696, 0.557, 8.574], [3.756, 12.709, 3.474], [4.131, 5.144, 9.653], [8.853, 3.521, 11.865]], "Si": [[3.392, 10.964, 5.3], [5.326, 11.185, 11.597], [6.409, 5.18, 7.78], [12.036, 12.908, 2.182], [10.717, 9.795, 4.37], [3.754, 3.946, 3.371], [12.913, 2.956, 4.713], [0.127, 9.269, 1.26], [4.271, 9.846, 8.347], [8.438, 9.361, 4.365], [0.501, 5.567, 2.028], [9.773, 4.156, 5.861], [8.547, 12.3, 6.794], [7.833, 6.749, 0.784], [8.216, 9.115, 10.871], [0.07, 6.02, 12.677], [3.783, 4.146, 5.705], [11.093, 11.973, 9.712], [1.918, 11.567, 10.656], [3.722, 8.36, 10.02], [4.954, 8.835, 11.902], [1.938, 1.63, 1.256], [4.115, 11.803, 0.614], [0.283, 3.179, 2.237], [12.783, 11.458, 0.507], [8.427, 9.009, 8.588], [11.377, 7.037, 11.291], [7.507, 7.196, 4.709], [6.769, 2.052, 5.158], [7.122, 10.89, 5.563], [8.57, 12.436, 2.137], [0.257, 2.814, 10.426], [11.355, 6.071, 2.872], [9.849, 10.83, 8.034], [9.562, 6.996, 8.051], [8.423, 2.385, 8.879], [4.165, 2.199, 1.859], [9.025, 2.004, 2.191], [6.796, 12.836, 3.927], [11.676, 5.093, 4.924], [1.262, 0.15, 2.952], [8.925, 2.475, 4.457], [6.823, 7.396, 11.665], [2.163, 9.131, 2.33], [7.928, 10.114, 2.173], [0.639, 10.807, 7.105], [11.259, 2.076, 1.424], [8.292, 5.824, 6.477], [4.236, 5.99, 2.422], [2.228, 6.988, 3.233], [1.842, 1.301, 4.865], [9.886, 0.464, 5.225], [5.825, 9.189, 2.391], [1.91, 12.5, 12.847], [11.71, 3.977, 9.016], [6.674, 5.421, 10.235], [10.382, 2.761, 7.635], [9.116, 12.382, 12.722], [4.04, 11.738, 9.699], [9.353, 8.548, 1.163], [0.387, 12.11, 9.023], [10.425, 11.962, 3.505], [0.404, 4.902, 7.709], [3.569, 6.317, 8.948], [6.399, 9.446, 7.422], [2.502, 9.418, 6.755], [4.871, 0.083, 2.526], [4.018, 9.518, 1.007], [4.246, 6.198, 6.71], [11.477, 9.953, 6.591], [1.597, 9.176, 10.629], [5.209, 9.788, 4.566], [10.224, 5.587, 9.862], [7.606, 11.355, 11.259], [5.635, 7.886, 5.873], [11.688, 1.478, 6.179], [12.863, 7.844, 9.627], [1.243, 7.984, 12.6], [0.008, 6.55, 6.185], [1.694, 3.47, 6.472], [11.665, 7.879, 7.561], [8.562, 4.109, 10.521], [6.398, 6.905, 2.635], [1.778, 10.944, 3.69], [10.999, 11.177, 11.92], [1.328, 4.633, 11.359], [2.196, 7.248, 5.647], [10.232, 8.955, 11.991], [6.558, 2.789, 7.495], [11.28, 8.396, 2.565], [1.38, 5.982, 9.458]]}}, "run_times": ["melt and quenches on learned NEPs in LAMMPS, and an anneal on PET-MAD-S 1.6, 6 runs (123 atoms): 5,320 to 6,739 s each on 4 vCPUs (AMD EPYC).", "r²SCAN+rVV10 relaxation in VASP, 6 runs (123 atoms): 276 to 482 s each on 16 vCPUs (AMD EPYC, Intel Xeon).", "r²SCAN response to a field in VASP, 2 runs (123 atoms): 480 to 2,360 s each on 16 vCPUs (AMD EPYC, Intel Xeon).", "r²SCAN+rVV10 force constants in VASP, 2 runs (123 atoms): 620 to 671 s each on 16 vCPUs (AMD EPYC, Intel Xeon).", "r²SCAN+rVV10 elastic constants in VASP, 6 runs (123 atoms): 522 to 1,026 s each on 16 vCPUs (AMD EPYC, Intel Xeon).", "HSE06 levels in VASP, 4 runs (123 atoms): 78 to 216 s each on 16 vCPUs (AMD EPYC, Intel Xeon).", "r²SCAN optical spectrum in VASP, 4 runs (123 atoms): 214 to 565 s each on 16 vCPUs (AMD EPYC, Intel Xeon).", "r²SCAN response to a field in VASP, with no result, 2 runs: 41 to 95 s each on 16 vCPUs (AMD EPYC, Intel Xeon)."]}